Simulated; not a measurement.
{"material": "an amorphous solid of 55.0% SiO₂, 25.0% Na₂O, 11.0% CaO, 8.0% MgO, 1.0% Al₂O₃ by moles", "nominal_atomic_percent": {"Al": 0.71, "Ca": 3.89, "Mg": 2.83, "Na": 17.67, "O": 55.48, "Si": 19.43}, "how_its_cells_were_made": "The learned potential PET-MAD-S 1.6 cooled 6 melts of about 100 atoms (starting temperature 3600 to 4000 K) at 79 to 87 K/ps, with its pressure corrected to DFT's, to 45% of their starting temperature, and then to 300 K in a few ps. VASP, in r²SCAN+rVV10 without spin, then relaxed each glass's atoms and volume at 0 K. Springs kept the hot anions from pairing. So fast a quench leaves more disorder than a real glass has, and the composition may really crystallise or unmix.", "cell": "Number 3 of 6. One cell's values scatter about the glass's.", "atoms_in_the_cell": {"Al": 1, "Ca": 4, "Mg": 3, "Na": 17, "O": 55, "Si": 19}, "structure": {"method": "A learned potential's quench, last relaxed in r²SCAN+rVV10 by our DFT code.", "cubic_cell_side_angstrom": 11.023, "positions_angstrom": {"Al": [[6.94, 6.79, 7.28]], "Ca": [[6.1, 1.42, 4.83], [10.71, 4.9, 7.72], [10.63, 4.37, 2.79], [10.75, 3.11, 10.93]], "Mg": [[10.22, 2.3, 6.06], [2.27, 8.47, 10.64], [2.38, 5.76, 8.76]], "Na": [[8.25, 10.72, 2.77], [10.89, 9.68, 1.45], [6.89, 2.07, 0.91], [5.08, 10.99, 9.93], [1.77, 6.7, 2.1], [9.01, 6.5, 4.7], [2.46, 1.36, 0.76], [10.57, 9.43, 4.38], [9.52, 7.94, 8.15], [1.37, 8.25, 7.59], [5.06, 5.17, 0.39], [4.98, 4.08, 7.65], [7.25, 0.17, 7.51], [4.75, 9.23, 6.43], [8.28, 7.81, 1.62], [8.12, 2.52, 8.77], [2.49, 3.61, 5.0]], "O": [[6.75, 2.59, 6.84], [8.87, 3.37, 1.27], [7.83, 7.96, 6.32], [7.89, 6.42, 8.7], [2.41, 10.36, 10.24], [6.27, 0.67, 2.68], [4.97, 9.87, 1.13], [0.63, 7.92, 0.39], [7.21, 0.74, 10.1], [5.94, 8.34, 4.57], [0.79, 2.84, 7.01], [5.07, 0.24, 7.64], [4.68, 1.4, 0.63], [10.74, 6.72, 6.26], [6.72, 5.23, 6.56], [5.83, 7.53, 1.98], [3.69, 7.55, 3.58], [1.3, 8.71, 3.15], [0.33, 10.17, 8.52], [8.51, 8.66, 3.87], [8.64, 5.67, 2.55], [3.46, 7.6, 0.85], [1.06, 5.5, 4.21], [0.54, 6.51, 9.22], [4.68, 3.3, 4.07], [5.63, 5.8, 3.95], [3.33, 2.4, 7.73], [1.36, 1.49, 9.27], [0.69, 2.3, 1.89], [8.62, 9.93, 0.68], [9.42, 6.76, 10.71], [7.23, 3.69, 4.51], [1.96, 5.45, 6.8], [7.38, 5.25, 0.1], [10.47, 2.56, 4.18], [4.38, 5.63, 9.29], [5.44, 7.55, 7.74], [9.07, 3.87, 6.45], [9.32, 4.34, 9.5], [5.46, 7.97, 10.34], [6.41, 4.14, 2.1], [1.65, 3.99, 9.24], [1.99, 7.71, 5.53], [9.62, 0.9, 7.3], [2.51, 10.93, 7.53], [9.82, 0.8, 10.03], [3.08, 9.85, 4.8], [3.09, 7.79, 8.96], [8.78, 9.96, 8.94], [7.16, 10.46, 5.41], [3.64, 0.41, 2.82], [3.79, 1.1, 5.48], [0.37, 5.27, 0.7], [10.4, 0.14, 2.99], [1.53, 1.06, 4.19]], "Si": [[0.04, 6.56, 10.79], [5.9, 4.22, 3.67], [1.72, 10.96, 8.96], [8.44, 10.81, 10.41], [9.97, 0.03, 8.57], [2.46, 8.46, 4.16], [4.96, 0.38, 1.81], [4.62, 7.23, 9.1], [0.19, 1.48, 3.22], [7.92, 4.63, 1.57], [5.29, 7.3, 3.53], [1.16, 6.27, 5.63], [8.48, 5.64, 9.96], [7.44, 8.93, 5.03], [7.49, 3.85, 6.15], [2.96, 0.35, 4.26], [1.77, 2.75, 8.25], [3.75, 0.91, 7.13], [4.89, 8.28, 0.84]]}}, "density": {"method": "The volume that VASP's r²SCAN+rVV10 gave after the learned potential's quench.", "known_error": "It was 4% from the measured density (root mean square) in 45 oxide glasses and dense films.", "g_per_cm3": 2.56}, "thermal_conductivity": {"method": "Calculated by the harmonic theory of Allen and Feldman, in r²SCAN+rVV10 without spin, by our plane-wave PAW DFT code. That relaxed the cell's atoms again at its volume, to 0.003 eV/Å, and found its force constants by perturbation theory, at 500 eV and Γ. They were interpolated to 4×4×4 wavevectors, with the long-ranged forces of the Born charges. A mode's diffusivity sums its couplings to the others by the heat flux, and we gave that sum's delta function a Gaussian's standard deviation of 1.2 meV, which is four spacings of the lower half of the modes. The modes have Bose–Einstein statistics, and the structure is frozen at every temperature. Anharmonicity, the long free paths of sound waves, any electrons' heat and a film's interfaces are left out.", "known_error": "It usually reads low, and it failed its check on films. For about 55 bulk oxide glasses at room temperature, it gave a median 0.8 of the measured value, and 0.65 to 1.1 for eight in ten. About a quarter of those were measured as diffusivities, which we multiplied by our own heat capacities. For 19 oxide and nitride films the median was 0.8 too, but that range was 0.5 to 1.6, and it predicted the changes between one laboratory's films no better than assuming none. In–Zn and In–Ga–Zn oxides read 0.45 to 0.75, and no oxide of Hf or Zr could be checked. Other temperatures are nearly unchecked, and the cold values can be much lower still, as Si₃N₄'s was at 100 K.", "at_300_k_w_per_m_k": 0.817, "along_x_y_and_z_at_300_k_w_per_m_k": [0.817, 0.75, 0.884], "by_temperature_w_per_m_k": {"100 K": 0.473, "150 K": 0.622, "200 K": 0.714, "250 K": 0.774, "300 K": 0.817, "400 K": 0.873, "500 K": 0.907, "600 K": 0.928}}, "dielectric_response": {"method": "Perturbation theory in r²SCAN+rVV10 by our DFT code, on a shifted 2×2×2 mesh, with the ions' part from the harmonic modes at Γ. One soft mode can dominate that part in a cell.", "known_error": "These weren't themselves checked against measurements. In 356 oxide cells both constants were a median 2% above those of a method in VASP, whose static constant erred by about 25% against measured oxides. That one was 1.6 to 1.8 times too high for five of nine films with much La or Zr, and only 0.4 to 0.6 of the four highest measured constants, those of Nb₂O₅, SrTa₂O₆, LaLuO₃ and a bismuth borate.", "electronic_dielectric_constant": 2.37, "static_dielectric_constant": 7.17, "mean_born_charges_e": {"Al": 2.7, "Ca": 2.25, "Mg": 1.89, "Na": 1.07, "O": -1.65, "Si": 2.9}}, "run_times": ["r²SCAN+rVV10 relaxation, perturbation theory with a field and Allen–Feldman sums in our DFT code (99 atoms): 451 s on 16 vCPUs (AMD EPYC)."]}